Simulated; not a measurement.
{"material": "amorphous Al₀.₅B₀.₅O₀.₆N₀.₆ on Si", "family": "amorphous insulators on silicon, germanium and other cubic channels", "design": {"channel": "Si", "host": "B", "guest": "Al", "share": 0.5, "nitrogen": 0.5}, "what": "one periodic stack of amorphous Al₀.₅B₀.₅O₀.₆N₀.₆ and Si(001), with two interfaces", "formula": "Al36B36N50O49Si88", "method": "A stack is periodic, with two abrupt interfaces on Si(001), and has no native oxide, interlayer, hydrogen or fixed charge. The insulator has just enough extra anions to take the electrons of the faces' cut bonds. The insulator was melted and quenched between the faces by the learned potential PET-MAD, with every mass set to 25 u, under restraints that keep the channel whole, its back bonds free of anions, the anions apart and the film unpolarised. Then r²SCAN relaxed it for up to about eight steps at one k-point, with the channel's inner planes held, and lined up the two sides by the potentials at their atoms. The insulator's edges are medians over 6 cells of the glass alone, which PET-MAD quenched and r²SCAN relaxed. They are from PBE0 with 1/ε∞ of exact exchange, in one snapshot of PET-MAD's zero-point and 300 K vibrations. The channel's edges are HSE06's at r²SCAN's lattice, with the valence edge raised as spin–orbit coupling raises r²SCAN's. The code is our DFT code, but for the channel's lattice and spin–orbit shift and the glass's ε∞, which are VASP's.", "check_against_measurements": {"summary": "This method failed its check, against internal photoemission from one group on 12 channels and photoemission from seven groups on silicon. Between channels, a change in the insulator's conduction edge over the channel's valence edge was 0.68 eV off (root mean square), where 0.5 was allowed and predicting no change gives 0.70. A change of insulator was 0.69 eV off for electrons, against 0.64, and 0.87 for holes, against 0.92. Without silica, both were about twice as far off as predicting no change. Against internal photoemission, the conduction edges of insulators other than silica lay 0.5 eV too low on silicon, on average, and 0.5 eV too high on germanium. Barriers for holes were 0.7 eV too high on average, and Al₂O₃'s and HfO₂'s on silicon 0.9 to 2.3 eV too high. Nine of the alloy channels weren't compared, SiGe among them. The channel's gap, which the barrier for electrons subtracts, is unchecked, as are the density, the permittivity and the bonds.", "properties": {}}, "caveats": ["The potential feels no long-range field, and it sets where the ions near the interface end up, and so the interface's dipole. Melting eight pairs again in r²SCAN moved their mean barriers by up to 0.7 eV, and the standard errors leave that out.", "A stack has a gap if r²SCAN gives it over 0.3 eV at its one k-point. The others are averaged in, and the mean is unsound if they are the majority.", "By our own rule, a cell is partly crystallised if its cations' strongest Bragg peak is over half a perfect crystal's. Glassy ones have 0.15 to 0.4 of it, and some lie between.", "The hybrid's gaps of these glasses can miss those of real films by about 2 eV either way. Silica's is 9.9 eV against a measured 8.9 (Afanas'ev and Stesmans, 2000)."], "against_photoemission": "This very pair wasn't compared. In the check's Al₂O₃ on Si, the insulator's conduction edge over the channel's valence edge is 1.37 eV below the median of 4 series of measurements (whose values span 0.6 eV), and the barrier for holes is 1.87 eV above the median of 6 series of measurements (whose values span 1.0 eV). In the check's AlN on Si, the insulator's conduction edge over the channel's valence edge is 1.70 eV below one group's measured value, and the barrier for holes is 0.53 eV below what follows from that group's gap of the insulator. In the check's Al₂Hf₂O₇ on Si, the insulator's conduction edge over the channel's valence edge is 0.76 eV below one group's measured value, and the barrier for holes is 1.77 eV above one group's measured value. In the check's AlLaO₃ on Si, the insulator's conduction edge over the channel's valence edge is within 0.1 eV of one group's measured value, and the barrier for holes is 0.36 eV above what follows from that group's gap of the insulator. Nitrogen moves the valence edge, and this design may miss by another amount.", "this_stack": {"electron_barrier_ev": 0.889, "hole_barrier_ev": 3.806, "r2scan_gap_at_one_k_point_ev": 1.211}, "mean_of_all_stacks": {"electron_barrier_ev": 1.905, "hole_barrier_ev": 2.786, "percent_with_a_gap": 80.0}, "partly_crystallised": false, "strongest_bragg_peak_of_the_cations": 0.14, "mean_atom_of_the_channel_faces": {"bonds_to_insulator_anions": 2.0, "bonds_to_insulator_cations": 0.25, "bonds_along_the_face": 0.0, "share_with_under_four_bonds": 0.0}, "largest_force_left_ev_angstrom": 0.064, "quench_ps": 13.8, "structure_from_learned_potential": {"lattice_angstrom": [[10.88, 0.0, 0.0], [0.0, 10.88, 0.0], [0.0, 0.0, 32.608]], "sites_fractional": [["Si", 0.0166, 0.013, 0.418], ["Si", 0.2183, 0.2259, 0.4255], ["Si", 0.9657, 0.486, 0.4158], ["Si", 0.2642, 0.7633, 0.4233], ["Si", 0.4715, 0.9687, 0.4134], ["Si", 0.7644, 0.2746, 0.4207], ["Si", 0.5111, 0.5345, 0.4151], ["Si", 0.7227, 0.728, 0.4183], ["Si", 0.1233, 0.3757, 0.3809], ["Si", 0.3659, 0.1276, 0.3791], ["Si", 0.1239, 0.8691, 0.3781], ["Si", 0.366, 0.6334, 0.3746], ["Si", 0.6194, 0.3772, 0.3771], ["Si", 0.8687, 0.1247, 0.379], ["Si", 0.6184, 0.8661, 0.3739], ["Si", 0.8675, 0.6293, 0.3742], ["Si", 0.9982, 0.2496, 0.3363], ["Si", 0.2472, 0.9986, 0.3353], ["Si", 0.9996, 0.7504, 0.3344], ["Si", 0.2472, 0.4962, 0.3357], ["Si", 0.4963, 0.2489, 0.3359], ["Si", 0.7485, 0.9983, 0.3354], ["Si", 0.4957, 0.7464, 0.3317], ["Si", 0.7451, 0.4981, 0.3336], ["Si", 0.125, 0.125, 0.2919], ["Si", 0.375, 0.375, 0.2919], ["Si", 0.125, 0.625, 0.2919], ["Si", 0.375, 0.875, 0.2919], ["Si", 0.625, 0.125, 0.2919], ["Si", 0.875, 0.375, 0.2919], ["Si", 0.625, 0.625, 0.2919], ["Si", 0.875, 0.875, 0.2919], ["Si", 0.0, 0.0, 0.2502], ["Si", 0.25, 0.25, 0.2502], ["Si", 0.0, 0.5, 0.2502], ["Si", 0.25, 0.75, 0.2502], ["Si", 0.5, 0.0, 0.2502], ["Si", 0.75, 0.25, 0.2502], ["Si", 0.5, 0.5, 0.2502], ["Si", 0.75, 0.75, 0.2502], ["Si", 0.125, 0.375, 0.2085], ["Si", 0.375, 0.125, 0.2085], ["Si", 0.125, 0.875, 0.2085], ["Si", 0.375, 0.625, 0.2085], ["Si", 0.625, 0.375, 0.2085], ["Si", 0.875, 0.125, 0.2085], ["Si", 0.625, 0.875, 0.2085], ["Si", 0.875, 0.625, 0.2085], ["Si", 0.0, 0.25, 0.1668], ["Si", 0.25, 0.0, 0.1668], ["Si", 0.0, 0.75, 0.1668], ["Si", 0.25, 0.5, 0.1668], ["Si", 0.5, 0.25, 0.1668], ["Si", 0.75, 0.0, 0.1668], ["Si", 0.5, 0.75, 0.1668], ["Si", 0.75, 0.5, 0.1668], ["Si", 0.125, 0.125, 0.1251], ["Si", 0.375, 0.375, 0.1251], ["Si", 0.125, 0.625, 0.1251], ["Si", 0.375, 0.875, 0.1251], ["Si", 0.625, 0.125, 0.1251], ["Si", 0.875, 0.375, 0.1251], ["Si", 0.625, 0.625, 0.1251], ["Si", 0.875, 0.875, 0.1251], ["Si", 0.0021, 0.0054, 0.0844], ["Si", 0.2518, 0.246, 0.0812], ["Si", 0.0029, 0.4998, 0.083], ["Si", 0.2492, 0.7484, 0.0846], ["Si", 0.5057, 0.0001, 0.0821], ["Si", 0.7511, 0.2469, 0.0828], ["Si", 0.5, 0.5005, 0.0844], ["Si", 0.7517, 0.7474, 0.0833], ["Si", 0.1247, 0.3737, 0.0403], ["Si", 0.3859, 0.1249, 0.0383], ["Si", 0.1325, 0.8834, 0.045], ["Si", 0.373, 0.6228, 0.0436], ["Si", 0.6246, 0.3763, 0.0433], ["Si", 0.885, 0.13, 0.0409], ["Si", 0.6344, 0.8744, 0.0403], ["Si", 0.879, 0.6263, 0.0413], ["Si", 0.9783, 0.2795, 0.9956], ["Si", 0.2833, 0.9686, 0.0007], ["Si", 0.9919, 0.7793, 0.0047], ["Si", 0.2705, 0.4813, 0.0006], ["Si", 0.4896, 0.2795, 0.9976], ["Si", 0.7867, 0.9803, 0.0006], ["Si", 0.4854, 0.7605, 0.0037], ["Si", 0.7635, 0.4817, 0.0025], ["O", 0.2277, 0.019, 0.9584], ["B", 0.5992, 0.5266, 0.4735], ["Al", 0.1962, 0.0032, 0.5644], ["O", 0.1803, 0.1418, 0.7222], ["Al", 0.3607, 0.5768, 0.6436], ["Al", 0.8264, 0.8663, 0.6249], ["N", 0.0974, 0.3798, 0.6765], ["B", 0.8485, 0.8895, 0.4755], ["O", 0.9395, 0.6074, 0.8237], ["B", 0.0092, 0.1698, 0.5816], ["N", 0.9094, 0.173, 0.551], ["O", 0.3806, 0.987, 0.8684], ["B", 0.6272, 0.3141, 0.4941], ["N", 0.3579, 0.1988, 0.9079], ["B", 0.682, 0.714, 0.8797], ["Al", 0.2105, 0.9808, 0.7118], ["N", 0.4989, 0.6517, 0.6194], ["B", 0.2641, 0.7113, 0.8684], ["O", 0.515, 0.975, 0.5996], ["B", 0.9831, 0.1947, 0.9145], ["O", 0.7968, 0.6888, 0.8672], ["B", 0.3249, 0.8781, 0.8717], ["O", 0.6239, 0.4179, 0.6347], ["B", 0.5166, 0.5257, 0.8695], ["N", 0.3151, 0.48, 0.6903], ["O", 0.8559, 0.9133, 0.5194], ["O", 0.3029, 0.3536, 0.5409], ["B", 0.8657, 0.5823, 0.859], ["O", 0.7387, 0.0238, 0.8347], ["Al", 0.0564, 0.2393, 0.7056], ["N", 0.2335, 0.6937, 0.6494], ["O", 0.3259, 0.9811, 0.7491], ["Al", 0.5886, 0.971, 0.8556], ["N", 0.8588, 0.2126, 0.8993], ["Al", 0.3195, 0.1564, 0.7591], ["O", 0.2306, 0.9179, 0.6642], ["O", 0.7358, 0.05, 0.9609], ["Al", 0.3601, 0.2017, 0.514], ["O", 0.7639, 0.9985, 0.6011], ["O", 0.8531, 0.4918, 0.6599], ["O", 0.5367, 0.682, 0.964], ["O", 0.7128, 0.7508, 0.6322], ["B", 0.0244, 0.4348, 0.7567], ["O", 0.9962, 0.5145, 0.6033], ["O", 0.5367, 0.0077, 0.4554], ["O", 0.0898, 0.7288, 0.9704], ["N", 0.8511, 0.7362, 0.7311], ["B", 0.4901, 0.1671, 0.918], ["N", 0.1357, 0.4617, 0.7788], ["Al", 0.4961, 0.3287, 0.6322], ["B", 0.7931, 0.0738, 0.8053], ["Al", 0.6761, 0.724, 0.7265], ["O", 0.4769, 0.7663, 0.5523], ["N", 0.8502, 0.134, 0.7746], ["N", 0.118, 0.7581, 0.7943], ["N", 0.8633, 0.4686, 0.8775], ["N", 0.861, 0.374, 0.9799], ["N", 0.2418, 0.8543, 0.592], ["N", 0.3525, 0.0592, 0.5459], ["Al", 0.1085, 0.5997, 0.8132], ["O", 0.1995, 0.7119, 0.7254], ["B", 0.6142, 0.5657, 0.8009], ["Al", 0.084, 0.7794, 0.5685], ["O", 0.0704, 0.9669, 0.82], ["N", 0.2348, 0.7018, 0.4698], ["O", 0.3077, 0.4105, 0.8232], ["B", 0.9953, 0.5258, 0.5598], ["Al", 0.1043, 0.6133, 0.4901], ["B", 0.9509, 0.2182, 0.7838], ["N", 0.224, 0.5927, 0.8553], ["N", 0.874, 0.3755, 0.4365], ["N", 0.2048, 0.8296, 0.8599], ["O", 0.7687, 0.8148, 0.458], ["O", 0.9743, 0.5594, 0.4627], ["Al", 0.5169, 0.1118, 0.5608], ["Al", 0.8606, 0.3186, 0.8536], ["N", 0.6104, 0.8225, 0.8823], ["N", 0.9737, 0.308, 0.7515], ["N", 0.0828, 0.9176, 0.5343], ["Al", 0.6976, 0.4567, 0.6786], ["O", 0.5772, 0.0974, 0.8959], ["O", 0.1185, 0.1144, 0.4329], ["N", 0.6796, 0.6314, 0.7754], ["N", 0.9449, 0.5349, 0.7446], ["Al", 0.7887, 0.3044, 0.7576], ["Al", 0.9632, 0.3733, 0.6417], ["O", 0.0847, 0.8935, 0.734], ["N", 0.6783, 0.3419, 0.7203], ["O", 0.6312, 0.6242, 0.6838], ["N", 0.3768, 0.3811, 0.9799], ["B", 0.9425, 0.6376, 0.7184], ["O", 0.5584, 0.1973, 0.6053], ["B", 0.6149, 0.6088, 0.9421], ["Al", 0.4864, 0.9669, 0.7607], ["Al", 0.8483, 0.446, 0.4874], ["B", 0.1367, 0.7843, 0.7532], ["B", 0.6203, 0.9681, 0.7013], ["O", 0.7787, 0.348, 0.8086], ["N", 0.048, 0.2232, 0.9518], ["B", 0.1255, 0.8567, 0.8251], ["N", 0.6392, 0.6115, 0.4392], ["O", 0.6492, 0.0463, 0.5326], ["N", 0.9607, 0.9485, 0.4632], ["Al", 0.1952, 0.1501, 0.9323], ["O", 0.0886, 0.1404, 0.8889], ["N", 0.5439, 0.4991, 0.8261], ["O", 0.4901, 0.1328, 0.7511], ["Al", 0.6235, 0.0586, 0.6267], ["N", 0.3876, 0.5674, 0.5519], ["Al", 0.6051, 0.1114, 0.4852], ["B", 0.0953, 0.6091, 0.9564], ["N", 0.4403, 0.2891, 0.6846], ["N", 0.4662, 0.5089, 0.4658], ["Al", 0.8003, 0.0441, 0.5497], ["B", 0.911, 0.0777, 0.6685], ["N", 0.6318, 0.074, 0.6814], ["B", 0.2519, 0.4071, 0.7828], ["N", 0.7154, 0.5413, 0.9551], ["N", 0.935, 0.1968, 0.6688], ["Al", 0.1044, 0.1125, 0.836], ["N", 0.407, 0.4729, 0.8864], ["B", 0.9929, 0.9369, 0.5064], ["B", 0.157, 0.6903, 0.6858], ["N", 0.0508, 0.6323, 0.5424], ["Al", 0.4098, 0.358, 0.9262], ["B", 0.2391, 0.8242, 0.636], ["Al", 0.4038, 0.894, 0.5721], ["B", 0.3072, 0.4935, 0.8573], ["B", 0.2487, 0.371, 0.5002], ["B", 0.3571, 0.45, 0.5668], ["N", 0.5932, 0.8727, 0.7251], ["N", 0.3808, 0.7605, 0.8847], ["O", 0.9997, 0.2952, 0.5948], ["N", 0.5543, 0.2493, 0.9465], ["Al", 0.8491, 0.6315, 0.7785], ["O", 0.8884, 0.8755, 0.9863], ["O", 0.4867, 0.2241, 0.8302], ["O", 0.3861, 0.8638, 0.9877], ["Al", 0.3492, 0.5923, 0.4947], ["N", 0.2575, 0.2652, 0.4754], ["B", 0.3725, 0.3678, 0.7097], ["O", 0.21, 0.4844, 0.4917], ["Al", 0.7133, 0.1671, 0.9271], ["O", 0.3724, 0.4216, 0.6082], ["O", 0.1039, 0.1028, 0.5926], ["N", 0.895, 0.9535, 0.6693], ["O", 0.2058, 0.5463, 0.9604], ["N", 0.0191, 0.683, 0.6838], ["Al", 0.4602, 0.3573, 0.8051], ["N", 0.698, 0.2323, 0.4664], ["O", 0.5239, 0.9367, 0.8092], ["O", 0.9979, 0.2301, 0.8228], ["Al", 0.5687, 0.2146, 0.7108], ["Al", 0.8647, 0.474, 0.933], ["O", 0.9492, 0.7701, 0.6068], ["N", 0.3446, 0.3427, 0.7565], ["B", 0.2023, 0.436, 0.6826], ["B", 0.5068, 0.7429, 0.8896], ["N", 0.5842, 0.6195, 0.8945], ["O", 0.3682, 0.8706, 0.4284], ["N", 0.9312, 0.4227, 0.5371], ["Al", 0.3691, 0.1426, 0.8525], ["N", 0.6742, 0.4432, 0.4961], ["B", 0.6107, 0.6782, 0.6421], ["B", 0.461, 0.661, 0.5745], ["O", 0.9972, 0.5589, 0.9397], ["Al", 0.9364, 0.6261, 0.6362], ["Al", 0.9544, 0.8448, 0.7051], ["O", 0.2513, 0.15, 0.8137], ["B", 0.9298, 0.3067, 0.5563], ["N", 0.5239, 0.2387, 0.5144]]}, "structure_after_r2scan": {"lattice_angstrom": [[10.88, 0.0, 0.0], [0.0, 10.88, 0.0], [0.0, 0.0, 32.608]], "sites_fractional": [["Si", 0.016, 0.0158, 0.4152], ["Si", 0.2168, 0.2262, 0.4231], ["Si", 0.9656, 0.4872, 0.4135], ["Si", 0.2649, 0.7666, 0.421], ["Si", 0.4708, 0.9706, 0.4122], ["Si", 0.7648, 0.2754, 0.419], ["Si", 0.5094, 0.5347, 0.4133], ["Si", 0.7223, 0.7283, 0.4169], ["Si", 0.1239, 0.378, 0.3799], ["Si", 0.3665, 0.1292, 0.3783], ["Si", 0.1229, 0.8701, 0.3771], ["Si", 0.3659, 0.635, 0.3737], ["Si", 0.6179, 0.3779, 0.3769], ["Si", 0.867, 0.1258, 0.3777], ["Si", 0.6179, 0.8679, 0.3736], ["Si", 0.8672, 0.6314, 0.3733], ["Si", 0.9985, 0.2503, 0.3355], ["Si", 0.2477, 0.9988, 0.3347], ["Si", 0.9998, 0.7506, 0.3334], ["Si", 0.248, 0.4972, 0.3347], ["Si", 0.4969, 0.2493, 0.335], ["Si", 0.7482, 0.9978, 0.3345], ["Si", 0.4969, 0.7474, 0.3312], ["Si", 0.7448, 0.4983, 0.3332], ["Si", 0.125, 0.125, 0.2919], ["Si", 0.375, 0.375, 0.2919], ["Si", 0.125, 0.625, 0.2919], ["Si", 0.375, 0.875, 0.2919], ["Si", 0.625, 0.125, 0.2919], ["Si", 0.875, 0.375, 0.2919], ["Si", 0.625, 0.625, 0.2919], ["Si", 0.875, 0.875, 0.2919], ["Si", 0.0, 0.0, 0.2502], ["Si", 0.25, 0.25, 0.2502], ["Si", 0.0, 0.5, 0.2502], ["Si", 0.25, 0.75, 0.2502], ["Si", 0.5, 0.0, 0.2502], ["Si", 0.75, 0.25, 0.2502], ["Si", 0.5, 0.5, 0.2502], ["Si", 0.75, 0.75, 0.2502], ["Si", 0.125, 0.375, 0.2085], ["Si", 0.375, 0.125, 0.2085], ["Si", 0.125, 0.875, 0.2085], ["Si", 0.375, 0.625, 0.2085], ["Si", 0.625, 0.375, 0.2085], ["Si", 0.875, 0.125, 0.2085], ["Si", 0.625, 0.875, 0.2085], ["Si", 0.875, 0.625, 0.2085], ["Si", 0.0, 0.25, 0.1668], ["Si", 0.25, 0.0, 0.1668], ["Si", 0.0, 0.75, 0.1668], ["Si", 0.25, 0.5, 0.1668], ["Si", 0.5, 0.25, 0.1668], ["Si", 0.75, 0.0, 0.1668], ["Si", 0.5, 0.75, 0.1668], ["Si", 0.75, 0.5, 0.1668], ["Si", 0.125, 0.125, 0.1251], ["Si", 0.375, 0.375, 0.1251], ["Si", 0.125, 0.625, 0.1251], ["Si", 0.375, 0.875, 0.1251], ["Si", 0.625, 0.125, 0.1251], ["Si", 0.875, 0.375, 0.1251], ["Si", 0.625, 0.625, 0.1251], ["Si", 0.875, 0.875, 0.1251], ["Si", 0.0027, 0.0051, 0.0839], ["Si", 0.2523, 0.2454, 0.0811], ["Si", 0.0035, 0.4987, 0.0828], ["Si", 0.2501, 0.7476, 0.0843], ["Si", 0.5061, 0.9989, 0.0818], ["Si", 0.7516, 0.2465, 0.0825], ["Si", 0.5006, 0.4994, 0.0838], ["Si", 0.7517, 0.7471, 0.0833], ["Si", 0.1247, 0.3715, 0.0394], ["Si", 0.385, 0.1229, 0.0376], ["Si", 0.1328, 0.8819, 0.0443], ["Si", 0.3731, 0.6209, 0.0425], ["Si", 0.6255, 0.3753, 0.0418], ["Si", 0.8836, 0.129, 0.0397], ["Si", 0.6339, 0.8728, 0.0397], ["Si", 0.8783, 0.6247, 0.0413], ["Si", 0.9783, 0.2772, 0.9946], ["Si", 0.2833, 0.9667, 0.9997], ["Si", 0.9912, 0.7766, 0.0049], ["Si", 0.2699, 0.4795, 0.9998], ["Si", 0.4888, 0.277, 0.9968], ["Si", 0.7859, 0.9776, 1.0], ["Si", 0.4857, 0.7589, 0.0029], ["Si", 0.7653, 0.482, 0.0013], ["O", 0.2291, 0.0156, 0.9566], ["B", 0.5986, 0.5275, 0.4718], ["Al", 0.1963, 0.0067, 0.5606], ["O", 0.1807, 0.1407, 0.7189], ["Al", 0.3635, 0.5772, 0.6394], ["Al", 0.832, 0.8679, 0.62], ["N", 0.098, 0.3821, 0.6741], ["B", 0.8483, 0.8899, 0.4734], ["O", 0.9402, 0.6002, 0.8207], ["B", 0.0113, 0.1749, 0.5803], ["N", 0.9101, 0.1775, 0.5503], ["O", 0.3828, 0.9837, 0.8642], ["B", 0.6295, 0.3164, 0.4921], ["N", 0.357, 0.1964, 0.9053], ["B", 0.6816, 0.7107, 0.8767], ["Al", 0.2089, 0.9792, 0.7084], ["N", 0.5079, 0.652, 0.6167], ["B", 0.2661, 0.7075, 0.8651], ["O", 0.5141, 0.9769, 0.5973], ["B", 0.9812, 0.1898, 0.9129], ["O", 0.7958, 0.685, 0.8633], ["B", 0.3265, 0.8746, 0.8679], ["O", 0.6213, 0.4198, 0.6334], ["B", 0.516, 0.5224, 0.8675], ["N", 0.3177, 0.4799, 0.6869], ["O", 0.8569, 0.9164, 0.5177], ["O", 0.3065, 0.3563, 0.5384], ["B", 0.8638, 0.5772, 0.8562], ["O", 0.7364, 0.0214, 0.8306], ["Al", 0.0553, 0.2375, 0.7016], ["N", 0.2333, 0.6924, 0.6456], ["O", 0.3229, 0.9757, 0.746], ["Al", 0.5854, 0.9683, 0.8525], ["N", 0.8575, 0.206, 0.897], ["Al", 0.3176, 0.1522, 0.7565], ["O", 0.2288, 0.9156, 0.661], ["O", 0.7348, 0.0428, 0.959], ["Al", 0.3615, 0.2038, 0.5109], ["O", 0.7642, 0.999, 0.5985], ["O", 0.8499, 0.4896, 0.6582], ["O", 0.5365, 0.6842, 0.9618], ["O", 0.7415, 0.7225, 0.6279], ["B", 0.0263, 0.4318, 0.7531], ["O", 0.9838, 0.525, 0.6005], ["O", 0.5371, 0.0087, 0.4544], ["O", 0.0851, 0.7213, 0.9702], ["N", 0.8509, 0.7319, 0.729], ["B", 0.489, 0.1643, 0.9159], ["N", 0.1375, 0.4589, 0.7753], ["Al", 0.4961, 0.3286, 0.629], ["B", 0.793, 0.0708, 0.8017], ["Al", 0.6767, 0.7228, 0.7245], ["O", 0.4799, 0.7701, 0.5503], ["N", 0.8518, 0.1306, 0.7711], ["N", 0.1192, 0.7541, 0.7902], ["N", 0.858, 0.4644, 0.875], ["N", 0.8651, 0.3769, 0.9784], ["N", 0.2427, 0.8557, 0.5884], ["N", 0.3547, 0.0608, 0.543], ["Al", 0.1091, 0.5961, 0.8102], ["O", 0.1917, 0.7049, 0.7206], ["B", 0.6124, 0.5633, 0.7981], ["Al", 0.0857, 0.7823, 0.5645], ["O", 0.073, 0.964, 0.816], ["N", 0.2356, 0.7028, 0.4675], ["O", 0.3086, 0.4061, 0.8201], ["B", 0.992, 0.5313, 0.5563], ["Al", 0.1047, 0.6144, 0.4867], ["B", 0.9524, 0.2149, 0.7808], ["N", 0.2254, 0.5886, 0.8522], ["N", 0.8744, 0.3769, 0.4341], ["N", 0.2075, 0.8257, 0.8555], ["O", 0.7704, 0.8106, 0.4576], ["O", 0.9735, 0.5614, 0.4602], ["Al", 0.5173, 0.1157, 0.5576], ["Al", 0.8583, 0.3139, 0.8519], ["N", 0.6107, 0.8194, 0.8789], ["N", 0.975, 0.3048, 0.7485], ["N", 0.0849, 0.9213, 0.5305], ["Al", 0.6987, 0.4507, 0.677], ["O", 0.5763, 0.0946, 0.8931], ["O", 0.1166, 0.1162, 0.4319], ["N", 0.6794, 0.6272, 0.7725], ["N", 0.9472, 0.532, 0.7409], ["Al", 0.7898, 0.3, 0.7552], ["Al", 0.9691, 0.391, 0.6372], ["O", 0.0835, 0.8903, 0.7302], ["N", 0.6775, 0.337, 0.7183], ["O", 0.6346, 0.6224, 0.6814], ["N", 0.376, 0.3786, 0.9789], ["B", 0.941, 0.6332, 0.7143], ["O", 0.5606, 0.1993, 0.6024], ["B", 0.6149, 0.6091, 0.9409], ["Al", 0.4837, 0.9623, 0.7573], ["Al", 0.8479, 0.4479, 0.4844], ["B", 0.1346, 0.7798, 0.749], ["B", 0.6219, 0.9666, 0.6979], ["O", 0.779, 0.3425, 0.8061], ["N", 0.0457, 0.2181, 0.95], ["B", 0.1282, 0.8536, 0.8209], ["N", 0.636, 0.6129, 0.4375], ["O", 0.6504, 0.0503, 0.531], ["N", 0.958, 0.9514, 0.4606], ["Al", 0.1932, 0.1459, 0.9308], ["O", 0.0899, 0.1361, 0.8865], ["N", 0.5415, 0.4978, 0.8235], ["O", 0.4865, 0.1274, 0.7471], ["Al", 0.624, 0.0603, 0.6234], ["N", 0.3904, 0.5706, 0.5494], ["Al", 0.6071, 0.1134, 0.483], ["B", 0.0937, 0.6049, 0.9538], ["N", 0.4409, 0.2865, 0.6812], ["N", 0.4658, 0.5075, 0.4643], ["Al", 0.8016, 0.0474, 0.5469], ["B", 0.9083, 0.0712, 0.6662], ["N", 0.6328, 0.0729, 0.6783], ["B", 0.2529, 0.4037, 0.7795], ["N", 0.7163, 0.5422, 0.9537], ["N", 0.9368, 0.1884, 0.666], ["Al", 0.1044, 0.1088, 0.8337], ["N", 0.4068, 0.4681, 0.8838], ["B", 0.993, 0.9404, 0.5033], ["B", 0.1502, 0.688, 0.6805], ["N", 0.0514, 0.6346, 0.5392], ["Al", 0.4074, 0.3555, 0.9253], ["B", 0.2387, 0.8236, 0.632], ["Al", 0.4042, 0.899, 0.5684], ["B", 0.3078, 0.489, 0.8545], ["B", 0.2492, 0.3728, 0.4975], ["B", 0.3597, 0.4522, 0.5636], ["N", 0.5929, 0.8709, 0.7215], ["N", 0.3819, 0.7575, 0.8817], ["O", 0.0041, 0.302, 0.5927], ["N", 0.5527, 0.2436, 0.9451], ["Al", 0.8499, 0.6248, 0.7754], ["O", 0.8886, 0.873, 0.986], ["O", 0.4867, 0.2191, 0.8264], ["O", 0.3858, 0.8615, 0.9866], ["Al", 0.3491, 0.5939, 0.4918], ["N", 0.257, 0.2666, 0.4733], ["B", 0.3741, 0.3654, 0.7062], ["O", 0.2097, 0.4861, 0.4899], ["Al", 0.7118, 0.161, 0.9257], ["O", 0.3748, 0.4245, 0.6054], ["O", 0.1071, 0.1076, 0.5899], ["N", 0.8878, 0.9475, 0.6671], ["O", 0.2027, 0.5402, 0.9591], ["N", 0.0119, 0.6816, 0.6786], ["Al", 0.4615, 0.3538, 0.8023], ["N", 0.7025, 0.2335, 0.4655], ["O", 0.5253, 0.9308, 0.8053], ["O", 0.9985, 0.2259, 0.8199], ["Al", 0.5678, 0.2107, 0.7079], ["Al", 0.865, 0.4751, 0.9311], ["O", 0.9547, 0.7785, 0.6019], ["N", 0.3456, 0.3404, 0.753], ["B", 0.2045, 0.4367, 0.6795], ["B", 0.5081, 0.7397, 0.8869], ["N", 0.584, 0.6165, 0.8924], ["O", 0.3663, 0.8752, 0.4282], ["N", 0.9305, 0.4258, 0.5344], ["Al", 0.3693, 0.1409, 0.8502], ["N", 0.6752, 0.445, 0.4943], ["B", 0.6207, 0.6666, 0.639], ["B", 0.4657, 0.6636, 0.5714], ["O", 0.0003, 0.5581, 0.9329], ["Al", 0.9086, 0.6363, 0.6313], ["Al", 0.9515, 0.8407, 0.7023], ["O", 0.2515, 0.1468, 0.8109], ["B", 0.931, 0.3112, 0.554], ["N", 0.5248, 0.2405, 0.5121]]}, "definitions": "The barrier for holes is the channel's valence edge less the insulator's, and that for electrons is the insulator's conduction edge less the channel's. By our own rule, the glass's valence edge passes over one filled level for every 20 anions, which in oxides usually puts it 0.2 to 0.7 eV under the highest, and with nitrogen can put it further. Its conduction edge passes over up to as many empty levels that are spread over fewer than ten atoms.", "run_times": ["r²SCAN and HSE06 on the channel's crystal in our DFT code (8 atoms): 26 s on 16 vCPUs (Intel Xeon).", "melt, quench and vibrations of the glass with PET-MAD, 6 runs (141 atoms): 1,379 to 2,141 s each on 4 vCPUs (Intel Xeon).", "r²SCAN relaxation of the glass in our DFT code, 6 runs (141 atoms): 123 to 477 s each on 16 vCPUs (AMD EPYC, Intel Xeon).", "levels of the glass in our DFT code, once with HSE06 and twice with dielectric-dependent PBE0, 6 runs (141 atoms): 166 to 374 s each on 16 vCPUs (AMD EPYC, Intel Xeon).", "melt and quench of the insulator on the channel with PET-MAD, 10 runs (259 atoms): 639 to 1,161 s each on 16 vCPUs (AMD EPYC, Intel Xeon).", "r²SCAN relaxation of the stack in our DFT code, 10 runs (259 atoms): 107 to 294 s each on 16 vCPUs (AMD EPYC, Intel Xeon)."]}